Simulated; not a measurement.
{"formula": "Ti2PdAl8", "space_group": "P4/mmm", "property": "orbital make-up of the electronic states", "method": {"name": "r²SCAN, with Löwdin's projections of the states", "program": "our DFT code", "known_error": "In our tests on 61 crystals, our DFT code and VASP agreed within 0.05 eV on a centre and 1 point on a share nine times in ten, but another choice of orbitals often changes a share by 10 to 60% of itself, and typically moves a centre by 0.1 eV, or by 0.3 for an early metal's d and 0.7 for a metal's p."}, "notes": ["Our DFT code projects the states on free atoms' orbitals, made orthogonal by Löwdin's method, and our own script averages over energy, so counts and shares are approximate.", "A shell's centre is the mean energy of the middle 80% of its filled states, over all its element's atoms, and its marks are the means around their 10% and 90% points. Its count includes its share of the bonds, so a formally empty shell has one too.", "Energies are from the Fermi level, and states are counted down to −12 eV, or −17 for Ti 3d and Al 3p. A shell may have gaps between its marks, so its centre is a mean and needn't be a level. Weight in a distant band can pull a mark far out, and the centre too.", "Densities of states are of both spins, and are converged to about 5%, except beside narrow peaks and in dips. Those at the Fermi level are averaged over about 0.1 eV, so beside a steep edge they take in its tail.", "The rest of the states lies in shells that aren't named, such as most elements' outer s, or in no orbital, as between the atoms. Most metals' empty p shells aren't projected on, so their neighbours' counts and shares take in part of that weight."], "structure": {"cell": {"a": 4.067, "c": 10.622}, "sites": [["Ti", "2g", 0, 0, 0.3211], ["Pd", "1a", 0, 0, 0], ["Al", "2e", 0, 0.5, 0.5], ["Al", "2h", 0.5, 0.5, 0.3143], ["Al", "4i", 0, 0.5, 0.1379]], "relaxed_in": "r²SCAN", "starting_structure": "a calculated one from the Alexandria database"}, "values": {"filled_shells": {"Ti 3d": {"electrons_per_atom": 3.2, "centre_eV": -2.09, "lower_mark_eV": -5.0, "upper_mark_eV": -0.3}, "Pd 4d": {"electrons_per_atom": 9.3, "centre_eV": -5.22, "lower_mark_eV": -6.5, "upper_mark_eV": -3.4}, "Al 3p": {"electrons_per_atom": 2.2, "centre_eV": -4.17, "lower_mark_eV": -8.2, "upper_mark_eV": -1.2}}, "states_at_the_fermi_level_per_eV_per_atom": 0.52, "mean_states_per_eV_per_atom_in_ranges_from_the_fermi_level": {"−1.5 to 0 eV": 0.32, "−0.3 to 0 eV": 0.34, "0 to 0.3 eV": 0.59, "0 to 1.5 eV": 0.66}, "shares_at_the_fermi_level_percent": {"Ti 3d": 51, "Al 3p": 31, "Pd 4d": 2, "the rest": 16}, "states_at_the_fermi_level_per_eV_per_atom_of_its_element": {"Ti 3d": 1.46, "Pd 4d": 0.13, "Al 3p": 0.22}}, "ground_state": {"method": "r²SCAN", "program": "our DFT code", "energy_above_hull_meV_per_atom": 59, "magnetic_order": "none"}, "notes_on_the_results": {"notes": ["Within 1.5 eV of the Fermi level the density of states, per eV and atom and averaged over about 0.1 eV, is highest (0.89) at +0.95 eV. Within 1.5 eV of the Fermi level it is lowest (0.28) at −0.70 eV."]}, "run_times": {"this_property": ["Our DFT code, r²SCAN single point with density of states (11 atoms, 324 k-points, 1,792-point k-mesh for the density of states): 11 s on 16 vCPUs (AMD EPYC)."]}}